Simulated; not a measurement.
{"formula": "Pb2BiAlS5", "space_group": "Cmc2_1", "property": "orbital make-up of the electronic states", "method": {"name": "r²SCAN, with Löwdin's projections of the states", "program": "our DFT code", "known_error": "In our tests on 61 crystals, our DFT code and VASP agreed within 0.05 eV on a centre and 1 point on a share nine times in ten, but another choice of orbitals often changes a share by 10 to 60% of itself, and typically moves a centre by 0.1 eV, or by 0.3 for an early metal's d and 0.7 for a metal's p."}, "notes": ["Our DFT code projects the states on free atoms' orbitals, made orthogonal by Löwdin's method, and our own script averages over energy, so counts and shares are approximate.", "A shell's centre is the mean energy of the middle 80% of its filled states, over all its element's atoms, and its marks are the means around their 10% and 90% points. Its count includes its share of the bonds, so a formally empty shell has one too.", "Energies are from the valence-band top, and states are counted down to −17 eV. A shell may have gaps between its marks, so its centre is a mean and needn't be a level. Weight in a distant band can pull a mark far out, and the centre too.", "The shares of the highest filled and the lowest empty state are means over any states that are degenerate with them. Those within 0.3 eV can differ, since a flatter band nearby can outweigh that state.", "The rest of the states lies in shells that aren't named, such as most elements' outer s, or in no orbital, as between the atoms.", "These states are calculated without spin–orbit coupling, which would split Bi 6p and Pb 6p.", "The remaining notes are on the crystal's structure and ground state.", "Without spin–orbit coupling, the gap in r²SCAN of a compound of Pb, Bi or Po can be far wider than the real one, as it is in PbTe and Bi₂Te₃.", "With spin–orbit coupling a gap in r²SCAN is usually too narrow, so it needn't be nearer the real one than the gap without."], "values": {"filled_shells": {"Pb 6s": {"electrons_per_atom": 1.9, "centre_eV": -6.91, "lower_mark_eV": -9.0, "upper_mark_eV": -1.5}, "Pb 6p": {"electrons_per_atom": 1.4, "centre_eV": null, "lower_mark_eV": null, "upper_mark_eV": -1.2}, "Bi 6s": {"electrons_per_atom": 2.0, "centre_eV": -9.76, "lower_mark_eV": -13.6, "upper_mark_eV": -2.0}, "Bi 6p": {"electrons_per_atom": 2.1, "centre_eV": null, "lower_mark_eV": null, "upper_mark_eV": -1.9}, "Al 3p": {"electrons_per_atom": 1.6, "centre_eV": null, "lower_mark_eV": null, "upper_mark_eV": -2.1}, "S 3p": {"electrons_per_atom": 4.7, "centre_eV": -2.25, "lower_mark_eV": -5.0, "upper_mark_eV": -0.7}}, "shares_within_0.3_eV_of_the_valence_band_top_percent": {"S 3p": 78, "Bi 6s": 9, "Pb 6s": 7, "Pb 6p": 2, "Bi 6p": 1, "Al 3p": 1, "the rest": 2}, "shares_within_0.3_eV_of_the_conduction_band_bottom_percent": {"Pb 6p": 52, "Bi 6p": 17, "S 3p": 11, "Pb 6s": 1, "Al 3p": 1, "the rest": 19}, "shares_of_the_highest_filled_state_percent": {"S 3p": 75, "Pb 6s": 12, "Bi 6s": 6, "Pb 6p": 2, "the rest": 3}, "shares_of_the_lowest_empty_state_percent": {"Pb 6p": 55, "Bi 6p": 14, "S 3p": 9, "the rest": 21}}, "structure": {"cell": {"a": 3.933, "b": 17.756, "c": 12.632}, "sites": [["Pb", "4a", 0, 0.1208, 0], ["Pb", "4a", 0, 0.1229, 0.347], ["Bi", "4a", 0, 0.2008, 0.642], ["Al", "4a", 0, 0.4513, 0.2542], ["S", "4a", 0, 0.0276, 0.6594], ["S", "4a", 0, 0.2877, 0.989], ["S", "4a", 0, 0.3283, 0.3022], ["S", "4a", 0, 0.35, 0.6601], ["S", "4a", 0, 0.4856, 0.9056]], "relaxed_in": "r²SCAN", "starting_structure": "a calculated one from the Alexandria database"}, "ground_state": {"method": "r²SCAN", "program": "our DFT code", "energy_above_hull_meV_per_atom": 16, "magnetic_order": "none"}, "notes_on_the_results": {"notes": ["Part of Pb 6p lies far down, among the s bands, which pull its lower mark down to −12.4 eV, and can pull its centre too, which comes out at −3.85 eV, so neither is given as a value.", "Part of Bi 6p lies far down, among the s bands, which pull its lower mark down to −12.1 eV, and can pull its centre too, which comes out at −4.24 eV, so neither is given as a value.", "Part of Al 3p lies far down, among the s bands, which pull its lower mark down to −12.8 eV, and can pull its centre too, which comes out at −6.88 eV, so neither is given as a value."]}, "run_times": {"this_property": ["Our DFT code, r²SCAN single point with density of states (18 atoms, 147 k-points, 1,125-point k-mesh for the density of states): 2.1 min on 16 vCPUs (Intel Xeon)."]}}